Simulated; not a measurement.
{"formula": "SrGa2", "space_group": "P6/mmm", "property": "optical response and colour of a metal", "method": {"name": "r²SCAN", "program": "dft", "known_error": "In our tests on 21 metals, its reflectance near 633 nm missed the measured one by 4 percentage points in the median, but by 19 to 28 in copper, TiN and AuAl₂, and in an earlier test by 38 in VN."}, "notes": ["The spectrum is that of independent particles, without local fields or spin–orbit coupling. The free electrons' damping isn't calculated, but taken as 0.1 eV. The transitions between bands are smeared by 0.1 eV, and their lifetimes, which would smooth peaks and dips, are left out.", "A reflectance is a flat surface's at normal incidence, and the colour is that of its mirror reflection in daylight. They and ε are means over polarisations. The film is free-standing and has that mean ε, and the sunlight is AM1.5G. The sphere is far smaller than the wavelength, and a value for a range is a mean over photon energy. The dip is the lowest clear local minimum from 390 to 750 nm, and its place is only rough.", "The lowest plasmon is taken as the first energy at which ε₁ rises through zero with an ε₂ under 2, or under 5 if that zero is sharp. The strongest peak of energy loss can lie far higher. Over 8 eV ε₁ often grazes zero, so the plasmon can be many eV wide, and another zero could have counted. Its energy hasn't been tested against measurement."], "caution": "The crystal's structure or ground state is in some doubt; see the notes after the results.", "values": {"unscreened_plasma_energy_of_free_electrons_eV": 3.9, "least_unscreened_plasma_energy_over_polarisations_eV": 2.72, "polarisation_of_plasmon_and_onset": "across c", "lowest_plasmon_eV": 11.76, "interband_onset_eV": null, "reflectance_percent": {"450 nm": 36, "550 nm": 45, "633 nm": 54, "650 nm": 54}, "permittivity_at_633_nm": {"ε1": -2.6, "ε2": 15}, "dip_in_reflectance": {"wavelength_nm": 500, "reflectance_percent": 27}, "interband_ε2": {"0.5 eV": 13, "0.75 eV": 18, "1 eV": 16, "1.25 eV": 13, "1.5 eV": 15, "2 eV": 14, "3 eV": 15, "5 eV": 6.5}, "plasmonic_quality_−ε1/ε2_at_633_nm": 0.17, "colour_CIELAB": {"L*": 72, "a*": 13, "b*": 11, "C*": 17}, "sunlight_absorbed_by_an_opaque_piece_percent": 53, "daylight_through_a_10_nm_film_percent": 44, "width_of_hyperbolic_range_eV": 0.0, "absorption_of_a_small_sphere_in_water_um2_per_um3": {"400 to 700 nm": 16, "700 to 1350 nm": 4.8}, "mean_interband_ε2_from_800_to_2500_nm": 15}, "structure": {"cell": {"a": 4.313, "c": 4.78}, "sites": [["Sr", "1a", 0, 0, 0], ["Ga", "2d", "1/3", "2/3", 0.5]], "relaxed_in": "r²SCAN", "starting_structure": "a calculated one from the Materials Project"}, "ground_state": {"method": "r²SCAN", "program": "dft", "energy_above_hull_meV_per_atom": 0, "magnetic_order": "none"}, "notes_on_the_results": {"notes": ["The free electrons' plasma energy is 3.90 eV (4.4 across c and 2.7 along c). The plasmon is given for light polarised across c, where the crystal conducts best. That polarisation's ε₁ first rises through zero at 1.33 eV, but with an ε₂ of 17 that is too damped to count as a plasmon. The lowest zero that is sharp, or has little loss, is the plasmon at 11.76 eV. By axis, the lowest plasmons are: none under 8 eV (a zero at 1.33 eV is too damped) across c and 0.81 eV along c.", "Up to 8 eV, the mean ε₂ of the transitions between bands has local peaks of 19 at 0.8 eV, 21 at 1.7 eV and 15 at 3.1 eV. For light polarised across c, the ε₂ of the transitions between bands is already over 1 at 0.3 eV, the lowest energy that is looked at, so no onset is given. A clear window, in which it stays under 1 just above the plasmon, is looked for only where the plasmon lies under 5 eV.", "At 633 nm, by axis, ε is −7.8 + 17i across c and 7.6 + 12i along c. Depending on the polarisation, it reflects 62% across c and 40% along c, a contrast of 22 points.", "Between 0.5 and 5 eV, a small sphere of it in water absorbs with its most prominent peak at 2.31 eV, where its cross-section for each volume is 30 μm² per μm³ and ε is −1.8 + 6.4i for the polarisation that absorbs most. By 5 eV that cross-section has risen further, to 91. The sphere's plasmon needs ε₁ near −3.5 and a small ε₂.", "From 3.07 eV to 5.12 eV, ε₁ is negative for one polarisation and positive for another, and that is the widest of several such stretches. But to count as hyperbolic it has to be larger in size than ε₂ in both, and no such range is 0.05 eV wide. Within that stretch it comes nearest at 3.78 eV, where ε is −7.0 + 9.4i across c and 6.8 + 9.0i along c.", "The remaining notes are on the crystal's structure and ground state.", "Learned potentials relaxed some other structures of this formula and put them higher, and DFT didn't calculate them, so one may still be lower."]}, "run_times": {"this_property": ["r²SCAN single point with independent-particle optics (3 atoms, 900 k-points, 27 empty bands): 77 s on 4 vCPUs (AMD EPYC)."]}}